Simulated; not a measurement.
{"formula": "Na2GdOsO6", "space_group": "C2/m", "property": "band gap", "method": {"name": "HSE06, without phonons or spin–orbit coupling", "program": "dft", "known_error": "In our one test on a magnet of a 4d or 5d metal HSE06's gap was about 2 eV wider than the measured one, and in 44 magnetic insulators of 3d metals it missed by 0.7 eV on average."}, "notes": ["Whether the gap is direct is judged in the zone of the magnetic cell, which is twice as large as the crystal's primitive cell and folds its bands.", "HSE06 with spin–orbit coupling isn't set up here for magnets.", "Spin–orbit coupling, which is left out, may change this gap.", "The remaining notes are on the crystal's structure and ground state.", "Without a U, r²SCAN can turn an insulating oxide or halide with moments into a metal.", "The magnetic orders were compared without spin–orbit coupling, which is strong on Os, and can change which is lowest.", "r²SCAN can give a metal moments that are too large, or that the real one lacks, and can choose the wrong order."], "caution": "Some of these results are doubtful; see the notes after them.", "values": {"band_gap_eV": 0.64, "gap_type": "indirect", "least_direct_gap_eV": 0.91, "band_gap_with_spin_orbit_eV": null}, "structure": {"cell": {"a": 9.648, "b": 5.76, "c": 5.65, "beta": 124.5}, "sites": [["Na", "4i", 0.2475, 0, 0.7233], ["Gd", "2a", 0, 0, 0], ["Os", "2d", 0, 0.5, 0.5], ["O", "4i", 0.2786, 0, 0.1736], ["O", "8j", 0.0572, 0.2701, 0.3333]], "relaxed_in": "r²SCAN", "starting_structure": "a calculated one, made by putting other elements into a structure from the Materials Project or the Crystallography Open Database and relaxing it with the learned potential PET-OMat"}, "ground_state": {"method": "r²SCAN", "program": "dft", "energy_above_hull_meV_per_atom": 31, "band_gap_eV": 0.0, "band_gap_with_spin_orbit_eV": 0.0, "magnetic_order": "antiferromagnetic", "kind_of_order_is_decided_in_this_method": false}, "notes_on_the_results": {"notes": ["HSE06 can hold up moments and open a false gap in a compound of a 4d or 5d metal that is really a metal, as many ruthenates and molybdates are.", "The structure was relaxed as a metal's, since r²SCAN leaves it no gap.", "The remaining notes are on the crystal's structure and ground state.", "The magnetic order is undecided, since the lowest states are too close to rank with confidence."]}, "run_times": {"this_property": ["HSE06 single point with band energies, 5 runs (20 atoms, 64 k-points, spin-polarised): from 2.2 min (bands at 5 k-points) to 3.8 min (bands at 17 k-points) on 16 vCPUs (Intel Xeon), summing to 16 min.", "PBEsol+U single point, 6 runs (20 atoms, 15 k-points, spin-polarised): 10 to 26 s each on 4 vCPUs (Intel Xeon), summing to 2.0 min.", "PBEsol+U search for the lowest filling of the orbitals (20 atoms, 15 k-points, spin-polarised, light settings): 3.5 min on 4 vCPUs (Intel Xeon).", "Together these used 4.5 vCPU-hours."]}}